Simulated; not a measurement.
{"formula": "Cs3PdPb4", "space_group": "Pmmn", "property": "relaxed structure and formation energy", "method": {"name": "r²SCAN", "program": "our DFT code", "known_error": "On alloys and other crystals with few anions or none in our tests, it missed measured formation enthalpies by 0.05 eV per atom and volumes by 1.5% on average. Its competing phases and elements may have used any of our builds. Put on one zero, their energies agreed within 0.13 meV per atom in nine of ten, but about one magnetic run in fifty ended in another state."}, "notes": ["A learned potential took the relaxation's first steps, and DFT finished it. No distortion of lower symmetry was looked for, except any that an order of spins or orbitals brings, so the crystal may be unstable against one.", "The hull is built from a list of measured and predicted phases of these elements, in the same method. Most of those were relaxed by a learned potential and then loosely by DFT, which in a few left the potential's cell as it was.", "In our tests the cohesive energies of 22 transition metals missed by 0.4 eV per atom on average, and a compound carries its elements' errors in proportion.", "Without spin–orbit coupling, which lowers free atoms of Tl, Pb, Bi and Po, the cohesive energy is too high.", "The states at the Fermi level are averaged over about 0.1 eV.", "A label such as Cs1 counts that element's sites, in the structure's order.", "The formation energy is relative to bcc Cs, fcc Pd (ferromagnetic in r²SCAN, unlike the real metal; the moments lower that metal by about 10 meV per Pd atom) and fcc Pb.", "Our list of phases has no other structure of this formula, so none was compared."], "structure": {"origin_choice": 2, "cell": {"a": 7.762, "b": 14.475, "c": 6.393}, "sites": [["Cs", "2a", 0.25, 0.25, 0.0419], ["Cs", "4e", 0.25, 0.0127, 0.6584], ["Pd", "2b", 0.25, 0.75, 0.8169], ["Pb", "4e", 0.25, 0.6331, 0.1552], ["Pb", "4f", 0.5367, 0.25, 0.5322]], "relaxed_in": "r²SCAN", "before_relaxation": {"source": "a calculated one from the Alexandria database", "space_group": "Pmmn", "origin_choice": 2, "cell": {"a": 7.71, "b": 14.548, "c": 6.491}, "sites": [["Cs", "2a", 0.25, 0.25, 0.0431], ["Cs", "4e", 0.25, 0.0108, 0.6609], ["Pd", "2b", 0.25, 0.75, 0.8189], ["Pb", "4e", 0.25, 0.6322, 0.156], ["Pb", "4f", 0.5341, 0.25, 0.5321]]}}, "values": {"formation_energy_eV_per_atom": -0.333, "energy_above_hull_meV_per_atom": 43, "cohesive_energy_eV_per_atom": 2.51, "band_gap_eV": 0.0, "states_at_fermi_level_per_eV_per_atom": 0.28, "unenhanced_sommerfeld_coefficient_mJ_per_K2_per_mol_of_atoms": 0.67, "density_g_per_cm3": 6.17, "volume_Å3_per_atom": 44.89, "magnetic_order": "none", "formation_energy_with_spin_orbit_eV_per_atom": -0.354, "band_gap_with_spin_orbit_eV": 0.0, "states_at_fermi_level_with_spin_orbit_per_eV_per_atom": 0.4, "dimensions_of_bonding": 3, "is_polar": false, "nearest_neighbours_Å": {"Pd–Pb": 2.75, "Cs–Pb": 3.81}, "neighbours": {"Cs1": "8 Pb (2 at 3.84, 2 at 3.95 and 4 at 4.42 Å), 2 Pd at 3.98 Å and 2 Cs at 4.22 Å", "Cs2": "8 Pb at 3.81 to 4.42 Å, 1 Pd at 3.94 Å and 3 Cs (1 at 4.22 and 2 at 4.39 Å)", "Pd": "4 Pb (2 at 2.75 and 2 at 2.78 Å) and 4 Cs (2 at 3.94 and 2 at 3.98 Å)", "Pb1": "1 Pd at 2.75 Å, 3 Pb (2 at 3.10 and 1 at 3.38 Å) and 6 Cs (1 at 3.81, 1 at 3.85 and 4 at 4.42 Å)", "Pb2": "1 Pd at 2.78 Å, 3 Pb (2 at 3.10 and 1 at 3.31 Å) and 6 Cs at 3.84 to 4.32 Å"}, "lowest_mixture_of_other_formulas": [{"formula": "CsPb", "space_group": "I4_1/acd", "share_of_atoms": 0.75, "formation_energy_eV_per_atom": -0.406, "structure_is_by_analogy": true}, {"formula": "PdPb", "space_group": "Pnma", "share_of_atoms": 0.25, "formation_energy_eV_per_atom": -0.289, "structure_is_by_analogy": true}], "energy_above_that_mixture_meV_per_atom": 43}, "notes_on_the_results": {"notes": ["The values with spin–orbit coupling rest on a further run, with no atom moved. All the others leave it out. In our tests on six compounds, our DFT code and VASP differed by 0.01 eV per atom on average in the coupling's effect on the formation energy. The coupling's change in the states at the Fermi level is only rough, above all near a band's edge, since its tetrahedra aren't corrected for the bands' curvature.", "No moments survive from a start with parallel spins.", "Its electrons could fill whole bands, but these overlap the next by at least 1.12 eV."]}, "run_times": {"relaxation_and_ground_state": ["The learned potential PET-MAD, first guess at the structure, which DFT may not use (16 atoms): 21 s on 4 vCPUs (AMD EPYC).", "Our DFT code, r²SCAN single point (16 atoms, 18 k-points, spin-polarised): 8 s on 16 vCPUs (AMD EPYC).", "Our DFT code, r²SCAN single point, 2 runs (16 atoms, 48 k-points, light settings): 29 s and 2.2 min (spin-polarised) on 4 vCPUs.", "Our DFT code, r²SCAN relaxation (16 atoms, 72 k-points, 10 steps): 6 s on one H100 GPU.", "Our DFT code, r²SCAN relaxation (16 atoms, 60 k-points, 7 steps): 2.1 min on 4 vCPUs (Intel Xeon 6975P-C).", "Our DFT code, r²SCAN relaxation (16 atoms, 140 k-points, 5 steps): 39 s on 16 vCPUs (AMD EPYC).", "Our DFT code, r²SCAN single point with band energies (16 atoms, 64 k-points, bands at 87 k-points): 32 s on 16 vCPUs (AMD EPYC).", "Our DFT code, r²SCAN single point with density of states (16 atoms, 24 k-points, 192-point k-mesh for the density of states): 57 s on 4 vCPUs (Intel Xeon 6975P-C).", "Our DFT code, r²SCAN+SOC single point with density of states (16 atoms, 24 k-points, 192-point k-mesh for the density of states): 5 s on one H100 GPU.", "Together these used 45 vCPU-minutes and 11 s of an H100."]}}